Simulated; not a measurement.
{"formula": "Cs2MnCl5", "space_group": "I4mm", "property": "band gap", "method": {"name": "HSE06, without phonons or spin–orbit coupling", "program": "dft", "known_error": "In our tests on 44 magnetic insulators of 3d metals, HSE06 missed the measured gap, mostly an edge of absorption, by 0.7 eV on average, and was usually too wide."}, "notes": ["The least direct gap is taken within one spin.", "HSE06's band edges were sought on its k-mesh, at points where the ground state's bands lie at or near their edges, and where its own levels pointed to a narrower gap. So a place that symmetry doesn't fix is usually taken from those bands, and is only rough.", "Coordinates of k are in the reciprocal axes of the conventional cell.", "The remaining notes are on the crystal's structure and ground state.", "r²SCAN+U+rVV10 can choose the wrong magnetic order, or give one to a crystal that really has none."], "values": {"band_gap_eV": 1.98, "gap_type": "indirect", "valence_top_at": "Γ", "conduction_bottom_at": "zone-boundary point k = (0.5, 0.5, 0.5)", "least_direct_gap_eV": 2.3, "least_direct_gap_at": "near k = (0.17, 0.17, 0)", "sizes_of_the_largest_moments_within_atomic_spheres_μB": {"Mn": 3.69}}, "structure": {"cell": {"a": 7.249, "c": 9.93}, "sites": [["Cs", "4b", 0, 0.5, 0], ["Mn", "2a", 0, 0, 0.2176], ["Cl", "2a", 0, 0, 0.9787], ["Cl", "8c", 0.2219, 0.2219, 0.254]], "relaxed_in": "r²SCAN+U+rVV10 (U = 1.7 eV on Mn)", "starting_structure": "a calculated one from the Alexandria database"}, "ground_state": {"method": "r²SCAN+U+rVV10", "program": "dft", "energy_above_hull_meV_per_atom": 25, "band_gap_eV": 0.92, "magnetic_order": "ferromagnetic"}, "notes_on_the_results": {"notes": ["Both edges belong to the majority spin.", "The remaining notes are on the crystal's structure and ground state.", "Another structure of this formula, one from our own calculations in space group P4/mmm, lies 22 meV per atom below the crystal."]}, "run_times": {"this_property": ["HSE06 single point with band energies (8 atoms, 3×3×3 k-mesh, bands at 5 k-points, spin-polarised): 35 s on 16 vCPUs (Intel Xeon)."]}}